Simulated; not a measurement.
{"formula": "V2O(PO4)2", "space_group": "Pnma", "property": "relaxed structure and formation energy", "method": {"name": "r²SCAN+U (U = 1 eV on V)", "program": "dft", "known_error": "On oxides and halides with a U in our tests, it missed measured formation enthalpies by 0.03 eV per atom and volumes by 1% on average. Its competing phases and elements may have used any of our builds. Put on one zero, their energies agreed within 0.13 meV per atom in nine of ten, but about one magnetic run in fifty ended in another state."}, "notes": ["A learned potential took the relaxation's first steps, and DFT finished it. No distortion of lower symmetry was looked for, except any that an order of spins or orbitals brings, so the crystal may be unstable against one.", "The hull is built from a list of measured and predicted phases of these elements, in the same method. Most of those were relaxed by a learned potential and then loosely by DFT, which in a few left the potential's cell as it was.", "The energies of the metals with a U, and of O₂, F₂ and Cl₂, each have a shift that is fitted to measured formation enthalpies.", "A label such as V1 counts that element's sites, in the structure's order.", "The formation energy is relative to V's fitted energy, black P (measured enthalpies usually start from red P or else from white P, which lies higher) and O₂'s fitted energy.", "In our tests on six oxides and oxyhalides of Ti or V with one d electron, the gap in r²SCAN with a U was 0.1 to 0.7 eV too narrow in three, but about 0.8 too wide in the three whose measured gaps are only 0.1 to 0.2 eV.", "r²SCAN+U can choose the wrong magnetic order, or give one to a crystal that really has none.", "A U can give moments to a compound with one d electron that really has none, as it does the metal SrVO₃, and VO₂, whose ions really pair."], "caution": "Some of these results are doubtful; see the notes after them.", "structure": {"cell": {"a": 13.864, "b": 6.162, "c": 7.637}, "sites": [["V", "4a", 0, 0, 0], ["V", "4c", 0.1284, 0.25, 0.3483], ["P", "4c", 0.3084, 0.25, 0.405], ["P", "4c", 0.4404, 0.25, 0.8548], ["O", "4c", 0.0127, 0.25, 0.5011], ["O", "4c", 0.0437, 0.25, 0.1379], ["O", "4c", 0.224, 0.25, 0.536], ["O", "4c", 0.252, 0.25, 0.2303], ["O", "4c", 0.4899, 0.25, 0.6685], ["O", "8d", 0.1241, 0.5498, 0.3542], ["O", "8d", 0.1266, 0.5492, 0.9264]], "relaxed_in": "r²SCAN+U (U = 1 eV on V)", "before_relaxation": {"source": "a calculated one from the Alexandria database", "space_group": "Pnma", "cell": {"a": 13.779, "b": 6.383, "c": 7.812}, "sites": [["V", "4a", 0, 0, 0], ["V", "4c", 0.1188, 0.25, 0.3495], ["P", "4c", 0.3047, 0.25, 0.4102], ["P", "4c", 0.439, 0.25, 0.8485], ["O", "4c", 0.0192, 0.25, 0.5148], ["O", "4c", 0.0457, 0.25, 0.1401], ["O", "4c", 0.2236, 0.25, 0.5433], ["O", "4c", 0.2471, 0.25, 0.2386], ["O", "4c", 0.4903, 0.25, 0.664], ["O", "8d", 0.123, 0.5547, 0.3582], ["O", "8d", 0.1264, 0.5555, 0.9241]]}}, "values": {"formation_energy_eV_per_atom": -2.415, "energy_above_hull_meV_per_atom": 64, "band_gap_eV": 1.06, "gap_is_direct": false, "least_direct_gap_eV": 1.07, "density_g_per_cm3": 3.13, "volume_Å3_per_atom": 12.55, "magnetic_order": "ferromagnetic", "kind_of_order_is_decided_in_this_method": true, "net_moment_μB_per_formula_unit": 2.0, "dimensions_of_bonding": 3, "is_polar": false, "nearest_neighbours_Å": {"P–O": 1.49, "V–O": 1.85}, "neighbours": {"V1 and V2": "6 O at 1.85 to 2.01 Å [VO₆ octahedron, angles 75 to 104°]", "P1 and P2": "4 O at 1.49 to 1.58 Å", "O1, O3, O4, O6 and O7": "1 P at 1.49 to 1.55 Å and 1 V at 1.85 to 1.98 Å (P–O–V 92 to 168°)", "O2": "3 V (2 at 1.96 and 1 at 1.99 Å)", "O5": "1 P at 1.58 Å and 2 V at 2.01 Å"}, "shortest_distances_of_other_pairs_Å": {"V–V": 3.08}, "lowest_mixture_of_other_formulas": [{"formula": "VO(PO4)", "space_group": "P4/n", "share_of_atoms": 0.538, "formation_energy_eV_per_atom": -2.397, "structure_is_from": "the Materials Project"}, {"formula": "VPO4", "space_group": "Cmcm", "share_of_atoms": 0.462, "formation_energy_eV_per_atom": -2.574, "structure_is_from": "the Materials Project"}], "energy_above_that_mixture_meV_per_atom": 64}, "measured": ["Measured on V2P2O9 (Pca21): volume 11.76 Å³/atom (120 K, diffraction).", "Measured on V2P2O9 (Pca21): volume 11.83 Å³/atom (diffraction)."], "notes_on_the_results": {"notes": ["Through its 6 O, V1 shares edges with 2 V, and corners with 2 V (V–O–V 128°) and 4 P. Through its 6 O, V2 shares an edge with 1 P, and corners with 2 V (V–O–V 128°) and 3 P. Through its 4 O, P1 shares an edge with 1 V, and corners with 2 V. Through its 4 O, P2 shares corners with 5 V.", "Another structure of this formula, one from the Materials Project in space group Pbcn, lies 57 meV per atom below the crystal. That structure has a formation energy of −2.471 eV per atom and 11.4 Å³ per atom, and is listed with 52 atoms in its primitive cell. On its own mesh of k-points, that structure's gap is 2.0 eV in r²SCAN+U (a full calculation may find another magnetic order, and a gap that differs by about 1 eV). The Materials Project or the COD lists a sample in that space group.", "Occupations of the d shells' natural orbitals, out of 1 for each spin, with U = 1 eV on V: V1, majority 0.98, 0.36, 0.31, 0.27, 0.21 and minority 0.30, 0.26, 0.18, 0.15, 0.08; V2, majority 0.96, 0.33, 0.30, 0.23, 0.22 and minority 0.30, 0.28, 0.18, 0.17, 0.10.", "The electrons with a U may settle in several states, and this is the lowest that a search found in this cell.", "The band gap is indirect, from the zone-boundary point k = (0.5, 0, 0.5) to the zone-boundary point k = (0, 0.5, 0.5). Both edges of the gap belong to the majority spin. The least direct gap within one spin lies at a point near k = (0, 0.33, 0). Here k is in the reciprocal axes of the conventional cell."]}, "run_times": {"relaxation_and_ground_state": ["The learned potential PET-OMat, first guess at the structure, which DFT may not use (52 atoms): 12 s on 4 vCPUs (Intel Xeon).", "r²SCAN+U single point, 39 runs (spin-polarised): from 10 s (52 atoms, 18 k-points, light settings) to 72 s (52 atoms, 60 k-points) on 16 vCPUs, summing to 17 min.", "r²SCAN+U single point, 3 runs (52 atoms, light settings): from 25 s (18 k-points) to 31 s (8 k-points, spin-polarised) on 4 vCPUs (Intel Xeon), summing to 87 s.", "r²SCAN+U search for the lowest filling of the orbitals, 2 runs (52 atoms, 4 k-points, spin-polarised, light settings): 55 s to 7.5 min each on 4 vCPUs (Intel Xeon).", "r²SCAN+U relaxation, 3 runs (52 atoms, 18 k-points, spin-polarised): from 35 s (7 steps) to 53 s (6 steps) on 16 vCPUs (AMD EPYC), summing to 2.1 min.", "r²SCAN+U single point with band energies, 2 runs (52 atoms, 64 k-points, spin-polarised): 58 s (bands at 24 k-points) and 69 s (bands at 36 k-points) on 16 vCPUs.", "Together these used 6.4 vCPU-hours."]}}